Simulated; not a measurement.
{"step": "Al(acac)I2* → AlI2* + acac*", "abbreviations": {"acac": "acetylacetonate, C5H7O2"}, "face": "θ-CuAl₂(101)", "about": "Part of a network of reactions for the thermal atomic layer deposition of CuAl2 on itself. The slab was cut from the crystal at rev-vdW-DF2's lattice (a = 6.044, c = 4.870 Å), and is 6.3 Å thick, with its lowest 42% of atoms held and Al and Cu outermost. In rev-vdW-DF2 its surface energy is 20% above that of the lowest face that was tried, (001), at chemical potentials midway between those of the film's equilibria with its two neighbouring solids. In rev-vdW-DF2's tests of this slab with Cl, CO and an adatom, a finer k-mesh than the energies' moved an energy of adsorption by up to 0.03 eV (2.5%), a wider cell (where the site was the same) by 0.01 eV (1.1%), and more held layers by 0.11 eV (10.4%), where the percentages are of those energies' mean size. By rev-vdW-DF2's static energies this ending would take up more Al even at the film's Al-poor limit, so a lone fragment here binds to a face that would probably be partly covered. The film is taken to be this form of the crystal, though it may grow in another, or be amorphous.", "method": "Plane-wave PAW DFT in our DFT code. rev-vdW-DF2 made the structures and vibrations, from starts that learned potentials proposed, and r²SCAN+rVV10, optB88-vdW and RPBE are single points on those structures. optB88-vdW is close kin to rev-vdW-DF2, so their agreement shows little, and RPBE has no dispersion, so it binds large fragments too weakly. A star marks what is adsorbed. Each fragment is alone in its cell on a clean face, where a film that grows is crowded and rough. Energies are electronic, with no zero-point energy unless they say so. The slab is Al64Cu32, with its lowest 40 atoms held, in a cell of 1.88 nm² by 25 Å, with a dipole correction. Its k-mesh is 2×2 shifted for structures and 2×2 shifted for energies, which are extrapolated from a Gaussian smearing of 0.2 eV. Each energy had a search for lower electronic states. rev-vdW-DF2's also tested for a magnet, and the other methods have spin only where it found one. Wavenumbers are with the slab held still, so by the reduced mass the stretch of a bond to one of its atoms is too low, by up to about half where that atom is much the lighter. Reactants and products are each at their lowest found, and apart, from runs that aren't among those timed here. Free molecules and solids were relaxed in rev-vdW-DF2 too, in cells and meshes of their own, and each method has one cutoff for them and the slab. Atoms count as bonded within 1.22 times the sum of their covalent radii plus 0.1 Å, and hollows of different stacking aren't told apart.", "search": "The learned potential PET-MAD began 32 scans, and refined the lowest, which it also tried at 24 other places. Another learned potential climbed from 32 copies of the lowest tops. DFT tried 1 of the lowest paths, and a lower one may exist. Moves between sites and conformers are taken to be faster than the step. One calculator jumped between all these structures, which is the likely cause of any warning on its trajectory's energy.", "known_errors": ["Against 15 barriers of small molecules on Ru, Rh, Ir and NiAl, derived from measurements (three are those of functionals that match molecular beams, one of them RPBE), the mean absolute error was 0.41 eV (46% of the mean size) in rev-vdW-DF2, 0.50 (55%) in r²SCAN+rVV10, 0.35 (39%) in optB88-vdW and 0.16 (18%) in RPBE. On average rev-vdW-DF2 put the 7 from the gas 0.56 eV (77%) too low, the 5 splittings on the surface 0.29 eV (31%) too low and the 3 recombinations 0.28 eV (22%) too high. In rev-vdW-DF2, 29 differences between them of over 0.2 eV (0.87 on average) were 58% off, and 86% had the right sign. So rev-vdW-DF2 missed our pass mark (0.2 eV and 25%, with differences under 50% off and 85% right in sign). RPBE met it. Trends between faces are barely tested. No measured case had a halogen, a precursor or a large ligand, or was on Mo or a silicide.", "In all 26 whole reactions that were checked against tabulated enthalpies (of metal halides, carbonyls and RuO₄), all four methods put the way from the gaseous precursor to the film too far uphill, by a mean 1.6 to 1.9 eV a molecule (47% to 57% of the mean size). Their spread doesn't show this error, and how it's shared among the steps is unknown.", "A random 162 steps were searched again on PET-MAD alone, about three times as hard and from another seed. In rev-vdW-DF2 its top was over 0.1 eV lower (about 14% of a typical barrier) in 24, and that much higher in 11. Only 10 of the lower ones were converged saddles that lead to the products, and those were at most 0.5 eV lower.", "As a test of the program alone, VASP made r²SCAN+rVV10 single points on the same structures for 1099 steps of smaller fragments without spin. Its barriers differed from our DFT code's by a mean 0.004 eV (0.6% of their mean size), and by at most 0.03."], "outcome": "On the lowest proposed path DFT couldn't converge this step's saddle, so the barrier is only an estimate, which may be too high or too low. The top is no stationary point: DFT relaxed it with its reacting coordinates held where PET-MAD's path was highest, and with springs on any other bond within the adsorbate that was about to part. Its distances from the slab were held too, as a first relaxation slid away from that point or was otherwise unsound. ", "reaction_energy_eV": {"rev-vdW-DF2": 0.1, "r²SCAN+rVV10": 0.06, "optB88-vdW": 0.15, "RPBE": -0.49, "range": "0.64 eV, 320% of their mean size (0.09 eV without RPBE)", "signs": "differ, but only by RPBE's"}, "in_rev-vdW-DF2": {"apart": {"Al(acac)I2*": "C to 1 Cu; O to 1 Al (×2)", "AlI2*": "Al to 1 Al and 1 Cu; I to 1 Al", "acac*": "O to 1 Al (×2)"}, "at_the_top": {"bonds_to_the_slab_Å": {"Al1–Cu(s)": [2.36], "Al1–Al(s)": [3.04], "O15–Al(s)": [1.75]}, "own_bonds_Å": {"C2–C6": 1.5, "Al1–O7": 1.78, "C6–O7": 1.3, "C6–C8": 1.4, "C8–C10": 1.4, "C10–C11": 1.49, "C10–O15": 1.29, "Al1–I16": 2.63, "Al1–I17": 2.61}, "bader_charge_e": -0.38, "bader_charges_e": {"Al1": 2.04, "C2": 0.02, "C6": 0.74, "O7": -1.36, "C8": -0.02, "C10": 0.74, "C11": 0.0, "O15": -1.39, "I16": -0.7, "I17": -0.71}, "work_function_eV": {"clean": 4.58, "with_it": 4.15}, "d_band_centre_of_the_bonded_atoms_when_clean_eV": -3.3, "largest_move_of_a_slab_atom_Å": 0.22, "wavenumbers_cm-1": "17i 8 15 27 32 37 42 57 65 81 95 121 154 172 180 197 240 282 295 346 428 455 521 555 621 633 797 940 956 996 1010 1012 1042 1191 1270 1336 1344 1371 1405 1413 1419 1431 1509 1530 2894 2945 2954 2998 3046 3058 3119", "structure_Å": "Al1 0.00 0.00 1.97; C2 -1.22 -2.00 5.07; H3 -2.27 -2.12 4.78; H4 -1.12 -0.96 5.43; H5 -0.97 -2.70 5.87; C6 -0.35 -2.17 3.86; O7 -0.63 -1.42 2.85; C8 0.71 -3.09 3.87; H9 0.92 -3.61 4.80; C10 1.52 -3.39 2.77; C11 2.68 -4.31 2.87; H12 2.89 -4.62 3.90; H13 2.49 -5.20 2.25; H14 3.57 -3.82 2.44; O15 1.29 -2.92 1.59; I16 -1.66 1.86 2.81; I17 2.38 0.47 2.92; Cu(s) 0.24 -0.15 -0.37; Al(s) 0.16 2.32 0.01; Al(s) 0.88 -2.47 -0.05"}}, "notes": ["Whatever has over nine atoms other than H is in a wider cell than the rest. Each energy is taken against its own cell's clean slab.", "In RPBE the reactant lies above the free molecule at this structure, so that method's rates here mean little.", "No barrier was sought between the gas and its adsorbed state.", "In RPBE the top lies below the reactants or the products, so the barrier is only the rise to the higher of those."], "notes_on_the_results": {"doubts": ["The minimum just after the top lies 0.26 eV below the products apart, so the way back from there is that much higher."]}, "run_times": ["a search for a fragment's poses with the learned potential PET-MAD (113 atoms): 937 s on 16 vCPUs (Intel Xeon).", "a search for a step's saddles with the learned potential PET-MAD (113 atoms): 2,514 s on 16 vCPUs (AMD EPYC).", "rev-vdW-DF2 search for a saddle and its ends in our DFT code, with the learned potential PET-MAD choosing the steps (113 atoms): 4,397 s on 16 vCPUs (AMD EPYC).", "rev-vdW-DF2 relaxation of a slab in our DFT code (96 atoms): 142 s on 16 vCPUs (Intel Xeon).", "rev-vdW-DF2 single point on a slab in our DFT code, with a search for lower electronic states, 3 runs (96 to 113 atoms): 40 to 200 s each on 16 vCPUs (AMD EPYC, Intel Xeon).", "r²SCAN+rVV10 single point on a slab in our DFT code, with a search for lower electronic states, 2 runs (96 to 113 atoms): 136 to 380 s each on 16 vCPUs (Intel Xeon).", "optB88-vdW single point on a slab in our DFT code, with a search for lower electronic states, 2 runs (96 to 113 atoms): 31 to 116 s each on 16 vCPUs (AMD EPYC, Intel Xeon).", "RPBE single point on a slab in our DFT code, with a search for lower electronic states, 2 runs (96 to 113 atoms): 27 to 65 s each on 16 vCPUs (AMD EPYC, Intel Xeon).", "searches for saddles and their ends with a learned potential, and not DFT (113 atoms): 43 s on one shared H100.", "rev-vdW-DF2 relaxation of a held top in our DFT code, with the learned potential PET-MAD choosing the steps (113 atoms): 111 s on 16 vCPUs (AMD EPYC).", "rev-vdW-DF2 force constants of an adsorbate by finite differences in our DFT code, 3 runs (113 atoms): 917 to 1,649 s each on 16 vCPUs (AMD EPYC, Intel Xeon)."]}